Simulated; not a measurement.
{"fragment": "CH3CNHCH3", "formula": "C3H7N", "face": "Ru(10-15)", "about": "Part of a network of reactions for the thermal atomic layer deposition of Ru on itself. The slab was cut from the crystal at rev-vdW-DF2's lattice (a = 2.711, c = 4.276 Å), and is 7.2 Å thick, with its lowest 50% of atoms held. It has narrow (0001) terraces, between steps of both close-packed sorts. In rev-vdW-DF2's tests of this slab with Cl, CO and an adatom, a finer k-mesh than the energies' moved an energy of adsorption by up to 0.01 eV (0.6%), a wider cell (where the site was the same) by 0.01 eV (0.6%), and more held layers by 0.13 eV (7.0%), where the percentages are of those energies' mean size.", "method": "Plane-wave PAW DFT. rev-vdW-DF2 made the structures and vibrations, from starts that learned potentials proposed, and r²SCAN+rVV10, optB88-vdW and RPBE are single points on those structures. optB88-vdW is close kin to rev-vdW-DF2, so their agreement shows little, and RPBE has no dispersion, so it binds large fragments too weakly. A star marks what is adsorbed. Each fragment is alone in its cell on a clean face, where a film that grows is crowded and rough. Energies are electronic, with no zero-point energy unless they say so. The slab is Ru80, with its lowest 40 atoms held, in a cell of 1.35 nm² by 25 Å, with a dipole correction. Its k-mesh is 2×2 shifted for structures and 3×3 for energies, which are extrapolated from a Gaussian smearing of 0.2 eV. Each energy had a search for lower electronic states. rev-vdW-DF2's also tested for a magnet, and the other methods have spin only where it found one. Free molecules and solids were relaxed in rev-vdW-DF2 too, in cells and meshes of their own, and each method has one cutoff for them and the slab. Atoms count as bonded within 1.22 times the sum of their covalent radii plus 0.1 Å, and hollows of different stacking aren't told apart. Wavenumbers are with the slab held still, so by the reduced mass the stretch of a bond to one of its atoms is too low, by up to about half where that atom is much the lighter.", "search": "The learned potential PET-MAD relaxed 112 starts, which were made by docking it at random sites. It then tried 64 changes to the lowest. Another learned potential relaxed 144 more starts. DFT relaxed 5 of the proposed structures.", "known_errors": ["Against 9 binding energies of H, O and small molecules on Ru, Rh and Ir, derived from measurements, the mean absolute error was 0.33 eV (29% of the mean size) in rev-vdW-DF2, 0.49 (43%) in r²SCAN+rVV10, 0.33 (29%) in optB88-vdW and 0.29 (25%) in RPBE. In rev-vdW-DF2, all of them were too strong. RPBE's error is mostly that of NH₃ and two alkanes, which it binds too weakly or not at all. In rev-vdW-DF2, 7 differences between them of over 0.2 eV (0.61 on average) were 25% off, and 100% had the right sign. So rev-vdW-DF2 missed our pass mark (0.2 eV and 25%, with differences under 50% off and 85% right in sign). Trends between faces are barely tested. No measured case had a halogen, a precursor or a large ligand, or was on Mo or a compound.", "A random 75 early fragments were searched again, about three times as hard and from another seed. In rev-vdW-DF2 that found a state over 0.1 eV lower (3% of a mean formation energy) in 6 of them, by at most 0.8 eV. The larger ones among them had had about 50 to 65 starts on PET-MAD, where later ones have 112."], "formation_energy_eV": {"reaction": "3 CH4(g) + NH3(g) → CH3CNHCH3* + 4 H2(g)", "rev-vdW-DF2": 1.43, "r²SCAN+rVV10": 1.64, "optB88-vdW": 1.43, "RPBE": 2.83, "range": "1.40 eV, 76% of their mean size (0.21 eV without RPBE)", "signs": "agree"}, "in_rev-vdW-DF2": {"bonded": "C to 2 Ru; N to 1 Ru", "bonds_to_the_slab_Å": {"C5–Ru(s)": [2.04, 2.19], "N6–Ru(s)": [2.17]}, "own_bonds_Å": {"C1–C5": 1.5, "C5–N6": 1.41, "N6–C8": 1.47}, "bader_charge_e": -0.1, "bader_charges_e": {"C1": 0.03, "C5": 0.06, "N6": -1.05, "C8": 0.31}, "work_function_eV": {"clean": 4.87, "with_it": 4.2}, "d_band_centre_of_the_bonded_atoms_when_clean_eV": -1.32, "largest_move_of_a_slab_atom_Å": 0.09, "wavenumbers_cm-1": "46 97 104 156 194 208 239 296 323 409 571 755 867 954 1013 1046 1095 1131 1223 1340 1390 1401 1410 1420 1441 1446 2904 2939 2958 3017 3030 3047 3197", "poses_and_their_eV_above_it_on_the_structures_mesh": [["C to 2 Ru; N to 1 Ru", 0.0], ["C to 2 Ru; N to 1 Ru", 0.02], ["C to 2 Ru; N to 1 Ru", 0.08]], "structure_Å": "C1 0.00 0.00 2.75; H2 0.24 1.02 3.08; H3 0.94 -0.51 2.51; H4 -0.47 -0.53 3.60; C5 -0.91 -0.02 1.56; N6 -2.10 0.74 1.64; H7 -2.92 0.32 1.17; C8 -2.47 1.60 2.77; H9 -2.72 0.99 3.65; H10 -3.35 2.19 2.47; H11 -1.65 2.28 3.02; Ru(s) -0.97 1.44 -0.07; Ru(s) -0.61 -1.19 -0.09"}, "run_times": ["a search for a fragment's poses with the learned potential PET-MAD (91 atoms): 748 s on 16 vCPUs (Intel Xeon).", "relaxations with a learned potential, and not DFT (91 atoms): 20 s on one shared H100.", "rev-vdW-DF2 relaxation of a slab, 6 runs (80 to 91 atoms): 45 to 418 s each on 16 vCPUs (AMD EPYC, Intel Xeon).", "rev-vdW-DF2 single point on a slab, with a search for lower electronic states, 3 runs (80 to 91 atoms): 31 to 633 s each on 16 vCPUs (AMD EPYC, Intel Xeon).", "r²SCAN+rVV10 single point on a slab, with a search for lower electronic states, 2 runs (80 to 91 atoms): 170 to 1,731 s each on 16 vCPUs (AMD EPYC, Intel Xeon).", "optB88-vdW single point on a slab, with a search for lower electronic states, 2 runs (80 to 91 atoms): 45 to 85 s each on 16 vCPUs (AMD EPYC).", "RPBE single point on a slab, with a search for lower electronic states, 2 runs (80 to 91 atoms): 39 to 79 s each on 16 vCPUs (AMD EPYC).", "rev-vdW-DF2 force constants of an adsorbate by finite differences in the DFT code, 2 runs (91 atoms): 653 to 2,807 s each on 16 vCPUs (AMD EPYC, Intel Xeon)."]}